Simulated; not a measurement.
{"formula": "KTi2F7", "space_group": "P2/m", "property": "refractive index and optical absorption", "method": {"name": "r²SCAN+U by independent particles, moved to HSE06's gap, without excitons, local fields, phonons or spin–orbit coupling", "program": "dft", "known_error": "We have no test on magnets, and in our tests on 54 other crystals with direct gaps over 1.2 eV, it missed the refractive index measured below the gap by 3% on average."}, "notes": ["In a magnet one shift for all transitions is crude, and those within an ion's own shell, which colour many such crystals, are missing.", "The onsets share the error of HSE06's gap. In our tests on 44 magnetic insulators of 3d metals, HSE06 missed the measured gap, mostly an edge of absorption, by 0.7 eV on average, and was usually too wide.", "The remaining notes are on the crystal's structure and ground state.", "In our tests on five chlorides and bromides, the gap in r²SCAN with a U was up to 1.5 eV too narrow. We have tested no fluoride, whose gap may be several eV too narrow.", "r²SCAN+U can choose the wrong magnetic order, or give one to a crystal that really has none.", "A U can give moments to a compound with one d electron that really has none, as it does the metal SrVO₃, and VO₂, whose ions really pair.", "With a U, an order of the d orbitals can distort a crystal far more than it really does."], "values": {"refractive_index_at_long_wavelengths": 1.54, "electronic_permittivity": 2.36, "refractive_index_at_589_nm": 1.55, "refractive_index_at_589_nm_by_polarisation": {"along b": 1.53, "at 6° from c": 1.55, "nearly perpendicular to the bc plane": 1.58}, "birefringence_at_long_wavelengths": 0.044, "birefringence_at_589_nm": 0.047, "abbe_number": 39, "onset_of_direct_absorption_at_1_per_μm_eV": 3.2, "onset_above_band_gap_eV": 0.13, "onset_of_direct_absorption_at_10_per_μm_eV": 5.34, "direct_absorption_at_589_nm_per_μm": 0, "efficiency_of_an_ideal_solar_cell_0.5_μm_thick_by_direct_absorption_percent": 1.8}, "structure": {"cell": {"a": 6.02, "b": 4.002, "c": 6.183, "beta": 116.64}, "sites": [["K", "1a", 0, 0, 0], ["Ti", "2n", 0.3085, 0.5, 0.6955], ["F", "1h", 0.5, 0.5, 0.5], ["F", "2m", 0.2975, 0, 0.6996], ["F", "2n", 0.0339, 0.5, 0.3296], ["F", "2n", 0.3374, 0.5, 0.0549]], "relaxed_in": "r²SCAN+U (U = 1.4 eV on Ti)", "starting_structure": "a calculated one from the Materials Project"}, "ground_state": {"method": "r²SCAN+U", "program": "dft", "energy_above_hull_meV_per_atom": 3, "magnetic_order": "antiferromagnetic"}, "notes_on_the_results": {"notes": ["Every transition is moved up by 1.23 eV, which makes the least direct gap 3.13 eV, as in HSE06. The band gap in HSE06 is 3.07 eV, and without phonons nothing is absorbed between the two.", "The transition across r²SCAN+U's least direct gap is forbidden or nearly so: its Kane energy 2|p|²/m is under 0.01 eV. No transition at that point up to 3.0 eV higher has a mean Kane energy of 1 eV.", "Some polarisation reaches 1 per μm at 3.15 eV, and at 3.28 eV all of them do, a spread of 0.13 eV. The first polarisation lies at 13° from c and the last at 4° from a, 54° apart.", "Up to 10 eV, the mean ε₂, smoothed, has 5 peaks, of which the lowest in energy and the most prominent are 0.19 at 3.4 eV, 0.61 at 5.4 eV, 1.8 at 8.1 eV and 2.0 at 8.8 eV.", "Sunlight (AM1.5G) offers 1.5 mA/cm² above the band gap of 3.07 eV, of which a film 500 nm thick on a mirror, with no reflection at its front, absorbs 0.7 by direct transitions. With only the radiative loss of a perfect absorber with that gap, a film's efficiency would be 1.8%.", "The remaining notes are on the crystal's structure and ground state.", "The crystal's relaxation began in space group Cmmm with 10 atoms in the primitive cell, and didn't keep that symmetry."]}, "run_times": {"this_property": ["HSE06 single point with band energies (20 atoms, 30 k-points, bands at 5 k-points, spin-polarised): 50 s on 16 vCPUs (AMD EPYC).", "r²SCAN+U single point with independent-particle optics, 2 runs (20 atoms, 144 k-points, spin-polarised): 31 s (1 k-point for the optics, 49 empty bands) and 24 min (79 empty bands) on 16 vCPUs (AMD EPYC).", "Together these used 6.7 vCPU-hours."]}}